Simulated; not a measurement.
{"formula": "PbAcO", "space_group": "P4/nmm", "property": "relaxed structure and formation energy", "method": {"name": "r²SCAN+rVV10", "program": "our DFT code", "known_error": "On compounds with a large volume per atom in our tests, it missed measured formation enthalpies by 0.06 eV per atom and volumes by 1.7% on average."}, "notes": ["A learned potential took the relaxation's first steps, and DFT finished it. No distortion of lower symmetry was looked for, except any that an order of spins or orbitals brings, so the crystal may be unstable against one.", "The hull is built from a list of measured and predicted phases of these elements, in the same method. Most of those were relaxed by a learned potential and then loosely by DFT, which in a few left the potential's cell as it was.", "Without spin–orbit coupling, which lowers free atoms of Tl, Pb, Bi and Po, the cohesive energy is too high.", "The states at the Fermi level are averaged over about 0.1 eV.", "The formation energy is relative to fcc Pb, fcc Ac and O₂ molecules.", "Our list of phases has no other structure of this formula, so none was compared.", "Actinium has no stable isotope, so this crystal is radioactive."], "values": {"formation_energy_eV_per_atom": -2.335, "energy_above_hull_meV_per_atom": 0, "cohesive_energy_eV_per_atom": 5.6, "band_gap_eV": 0.0, "states_at_fermi_level_per_eV_per_atom": 0.2, "unenhanced_sommerfeld_coefficient_mJ_per_K2_per_mol_of_atoms": 0.47, "density_g_per_cm3": 9.61, "volume_Å3_per_atom": 25.93, "magnetic_order": "none", "formation_energy_with_spin_orbit_eV_per_atom": -2.356, "band_gap_with_spin_orbit_eV": 0.0, "states_at_fermi_level_with_spin_orbit_per_eV_per_atom": 0.27, "dimensions_of_bonding": 3, "is_polar": false, "nearest_neighbours_Å": {"Ac–O": 2.46, "Pb–Pb": 3.26}, "neighbours": {"Pb": "4 Pb at 3.26 Å and 5 Ac (1 at 3.75 and 4 at 3.86 Å)", "Ac": "4 O at 2.46 Å, 5 Pb (1 at 3.75 and 4 at 3.86 Å) and 4 Ac at 3.91 Å", "O": "4 Ac at 2.46 Å [OAc₄ tetrahedron, angles 105 to 118°]"}, "lowest_mixture_of_other_formulas": [{"formula": "Ac2O3", "space_group": "P-3m1", "share_of_atoms": 0.556, "formation_energy_eV_per_atom": -3.659, "structure_is_from": "the Materials Project"}, {"formula": "AcPb3", "space_group": "Pm-3m", "share_of_atoms": 0.444, "formation_energy_eV_per_atom": -0.529, "structure_is_by_analogy": true}], "energy_above_that_mixture_meV_per_atom": -67}, "structure": {"origin_choice": 2, "cell": {"a": 4.225, "c": 8.714}, "sites": [["Pb", "2c", 0.25, 0.25, 0.4248], ["Ac", "2c", 0.25, 0.25, 0.8552], ["O", "2a", 0.75, 0.25, 0]], "relaxed_in": "r²SCAN+rVV10", "before_relaxation": {"source": "a calculated one from the Alexandria database", "space_group": "P4/nmm", "origin_choice": 2, "cell": {"a": 4.27, "c": 8.824}, "sites": [["Pb", "2c", 0.25, 0.25, 0.4229], ["Ac", "2c", 0.25, 0.25, 0.8577], ["O", "2a", 0.75, 0.25, 0]]}}, "notes_on_the_results": {"notes": ["The values with spin–orbit coupling rest on a further run, with no atom moved. All the others leave it out. In our tests on six compounds, our DFT code and VASP differed by 0.01 eV per atom on average in the coupling's effect on the formation energy. The coupling's change in the states at the Fermi level is only rough, above all near a band's edge, since its tetrahedra aren't corrected for the bands' curvature.", "Through its 4 O, Ac shares edges with 4 Ac, and corners with 4 Ac (Ac–O–Ac 118°). That count leaves out Pb.", "The relaxed crystal is itself among the listed phases, one from Alexandria.", "No lower state came from starting with parallel spins. The first, coarse run had moments, which died in the relaxation."]}, "run_times": {"relaxation_and_ground_state": ["The learned potential PET-MAD, first guess at the structure, which DFT may not use (6 atoms): 16 s on 4 vCPUs (AMD EPYC).", "Our DFT code, r²SCAN+rVV10 single point, 5 runs (6 atoms): from 14 s (196 k-points, light settings) to 46 s (196 k-points, spin-polarised, light settings) on 4 vCPUs (Intel Xeon), summing to 2.3 min.", "Our DFT code, r²SCAN+rVV10 relaxation, 2 runs (6 atoms, 294 k-points, spin-polarised, 5 steps): 55 to 77 s each on 16 vCPUs (Intel Xeon).", "Our DFT code, r²SCAN+rVV10 single point with band energies (6 atoms, 294 k-points, bands at 148 k-points): 8 s on 16 vCPUs (Intel Xeon).", "Our DFT code, r²SCAN+rVV10 single point with density of states (6 atoms, 128 k-points, 1,024-point k-mesh for the density of states): 26 s on 4 vCPUs (Intel Xeon).", "Our DFT code, r²SCAN+rVV10+SOC single point with density of states (6 atoms, 128 k-points, 1,024-point k-mesh for the density of states): 64 s on 16 vCPUs (Intel Xeon).", "Together these used 66 vCPU-minutes."]}}